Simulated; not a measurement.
{"property": "adsorption energy", "adsorbate": "CO2", "adsorbate_name": "carbon dioxide", "adsorbate_formula": "CO2", "surface": "TiN(111), with a full layer of NH in the places of the next N", "series": ["Adsorption of oxidants on TiN(111), with a full layer of NH in the places of the next N, changing the oxidant", "Adsorption of CO2 on NHx-ended nitrides, changing the nitride", "Adsorption of CO2 on TiN(111), changing how the surface is ended"], "definition": "The energy of the slab with one adsorbate, less those of the relaxed clean slab and the free adsorbate, so that a negative one means binding. It has no zero-point, thermal or spin–orbit term.", "method": "Plane-wave PAW DFT, with a dipole correction and Gaussian smearing of 0.2 eV, extrapolated to none. r²SCAN+rVV10 relaxed the slabs at a cutoff of 570 eV with a shifted 2×2 mesh, and their energies are single points with a shifted 3×3 mesh. rev-vdW-DF2 and vdW-DF2 each relaxed the lowest structure and its references again, with no search of its own (so a looser form may be lower in it) and with the slab scaled to its own lattice, at 510 eV (570 for vdW-DF2). The free adsorbate is in a box, at Γ with 0.01 eV of smearing. The DFT code's cutoffs are the middle of a smooth edge, and its single points have its search for lower electronic states. The slab's runs have no spin.", "slab": "The slab was cut from the bulk crystal, with 7 atomic layers, of which 4 are Ti. The lowest 3 are held at the bulk's places. A held layer of O covers its back. Its cell has 48 Ti, 48 N, 12 H and 12 O, and one adsorbate on one side, which is 1.08 per nm².", "search": "The learned potential PET-MAD with D3 and another learned potential proposed poses from 208 starts and 24 further moves. DFT took a few steps in 10 trials, and went on to relax 6. The search was for the whole molecule, and didn't look for its reactions, whose products may lie much lower. Starts were put in contact, so a barrier may lie between the gas and a structure here.", "known_errors": "This sort of face wasn't checked against measurements. On others r²SCAN+rVV10 mostly bound small adsorbates too strongly, with mean errors of 23% for atoms, radicals and CO on bare metals, 31% for other molecules there and 41% on bare conducting compounds. Against the RPA on its own structures, on Cu, Ru, Mo and TiN, r²SCAN+rVV10 bound molecules more strongly by 0.42 eV on average (44%, in 38 cases), and atoms and radicals by 0.45 eV (12%, in 17). rev-vdW-DF2 did so by 21% and 13%. In 70 random cases, two searches that were at least as thorough as this one differed by over 0.05 eV in five (by up to 1.2 eV, or about 50%), and in a sixth only one of them found a minimum with the molecule whole. So a lower structure is missed in a few per cent or more. In 25 cases, 1.3 to 2 times the area moved the energy by 0.02 eV on average (1%), and 0.19 at most. On ten metallic faces two more held layers moved CO's and O's energies by 0.06 eV on average (2%), and by 0.13 at most.", "notes": ["The full, ordered layer is an idealised ending."], "adsorption_energy_eV": {"r²SCAN+rVV10": -0.19, "rev-vdW-DF2": -0.15, "vdW-DF2": -0.18}, "agreement": "The 3 functionals agree on the sign. They span 0.04 eV, or 21% of r²SCAN+rVV10's value.", "lower_product_from_another_start": {"about": "So in r²SCAN+rVV10 the whole adsorbate is at best metastable. The barrier to this wasn't calculated and may be high, and other products may lie lower.", "binding": "It has become CHNO2 (with NH from the slab, bonded to the surface's Ti). Within the slab 3 Ti–N bonds opened.", "energy_from_the_same_zero_eV": {"r²SCAN+rVV10": -0.45, "rev-vdW-DF2": -0.36, "vdW-DF2": null}, "why_null": {"vdW-DF2": "It didn't keep this form in that functional. It is split into CHNO (with NH from the slab, with no bond to the surface) and O (bonded to the surface's Ti). Within the adsorbate 1 C–O bond opened. Within the slab 3 Ti–N bonds opened."}}, "in_r²SCAN+rVV10": {"geometry": {"about": "A bond here is a distance within 0.4 Å of the sum of two covalent radii, or 0.3 Å with H.", "binding": "No atom of it is within bonding distance of the surface, and it has no ordinary hydrogen bond.", "pair_that_comes_nearest_to_a_bond_ang": {"adsorbate C to surface H": 2.6}, "height_of_its_lowest_C_over_the_outermost_N_ang": 3.06, "its_most_changed_bonds_free_and_adsorbed_ang": {"C–O": [[1.16, 1.161], [1.16, 1.161]]}, "largest_move_in_the_slab_but_for_H_ang": {"Ti": 0.02}, "shortest_distance_to_its_periodic_images_ang": 8.3}, "parts_of_the_energy_eV": {"straining_the_slab": 0.02, "straining_the_adsorbate": 0.0, "joining_the_two_in_those_shapes": -0.21}, "rVV10's_term_within_the_whole_eV": -0.13, "bader_charges_e": {"net_on_the_adsorbate's_atoms": -0.02}, "dipole_of_the_free_adsorbate_debye": 0.0, "work_function_clean_and_covered_eV": [2.49, 2.52], "vibrations": {"about": "Harmonic and unscaled. The slab is fixed. Modes against the surface are rough, and those under 100 cm⁻¹ aren't listed.", "free_per_cm": [2416, 1361, 668, 668], "adsorbed_per_cm": [2402, 1356, 657, 647], "change_of_zero_point_energy_on_adsorption_eV": 0.01}, "other_relaxed_structures": [{"binding": "Its C is bonded to 1 N of the surface; 1 of its O is bonded to 1 Ti of the surface. It accepts 1 hydrogen bond. Within the slab 1 N–H bond opened and 1 N–H bond formed.", "closest_bonds": ["adsorbate C (which had bonds to 2 O) to surface N (which had bonds to 1 H and 3 Ti), 1.40 Å", "adsorbate O (which had bonds to 1 C) to surface Ti (which had 6 N among its neighbours), 2.21 Å"], "energy_from_the_same_zero_eV": -0.01}], "structure": {"about": "In Å, from the slab's nearest atom, with z along the outward normal.", "cell_ang": [[10.347, 0.0, 0.0], [-5.174, 8.961, 0.0], [0.0, 0.0, 27.0]], "adsorbate": ["O 0.56 -1.33 2.08", "C 1.50 -0.66 2.06", "O 2.45 0.01 2.06"], "nearest_atoms_of_the_slab": ["H 0.00 0.00 0.00", "H 2.74 1.48 0.00", "H 2.84 -1.53 0.00", "H 0.12 -2.98 0.01", "N 0.13 0.01 -1.01", "N 2.72 -1.49 -1.01", "N 2.72 1.50 -1.01", "H 5.29 0.00 0.01", "N 0.13 -2.98 -1.00", "H -2.46 -1.49 0.01"]}}, "as_the_other_functionals_relaxed_it": {"rev-vdW-DF2": {"lattice_longer_by_percent": 0.1, "distance_from_its_O_to_H_ang": 2.48}, "vdW-DF2": {"lattice_longer_by_percent": 2.5, "distance_from_its_O_to_H_ang": 2.52}}, "orbital_levels_from_the_vacuum_eV": {"about": "An empty level within 1.2 eV of the vacuum is left out.", "r²SCAN+rVV10": {"free_adsorbate": {"highest_filled": -9.39}}}, "runs_below": "They are those on the slab with its adsorbate, and any that ran out of memory. The references' had like inputs, and are left out with their warnings. The first steps were stopped after six on purpose, which the DFT code can call a failure.", "run_times": ["relaxations with a learned potential, and not DFT (123 atoms): 25 s on one shared H100.", "search for poses with the learned potential PET-MAD-S 1.6.0 and D3 (123 atoms): 848 s on 16 vCPUs (AMD EPYC).", "r²SCAN+rVV10 first steps from several poses in the DFT code, 3 runs (123 atoms): 462 to 999 s each on 8 vCPUs (AMD EPYC).", "r²SCAN+rVV10 relaxation, 4 runs (123 atoms): 103 to 282 s each on 8 vCPUs (AMD EPYC, Intel Xeon).", "r²SCAN+rVV10 forces at displaced structures, for vibrations, in the DFT code (123 atoms): 1,701 s on 8 vCPUs (AMD EPYC).", "r²SCAN+rVV10 single point, 6 runs (123 atoms): 442 to 808 s each on 8 vCPUs (AMD EPYC, Intel Xeon).", "rev-vdW-DF2 relaxation, 2 runs (123 atoms): 165 to 464 s each on 8 vCPUs (AMD EPYC).", "rev-vdW-DF2 single point, 2 runs (123 atoms): 143 to 148 s each on 8 vCPUs (AMD EPYC).", "vdW-DF2 relaxation, 2 runs (123 atoms): 441 to 1,794 s each on 8 vCPUs (Intel Xeon).", "vdW-DF2 single point, 2 runs (123 atoms): 228 to 271 s each on 8 vCPUs (AMD EPYC)."]}